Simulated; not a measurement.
{"formula": "Al2SeS2", "space_group": "I4_1md", "property": "surface energy and band edges", "of": {"face": "(1 0 0)", "termination": "Al, with half a plane of S at 0.19 Å and Al2Se2S2 at 1.88 Å beneath it as cut"}, "method": {"name": "r²SCAN+rVV10 on a slab, with HSE06 for the band edges that are marked so", "program": "dft", "known_error": "In our tests on ten faces, ionisation energies were on average 0.4 eV off in HSE06 and 0.8 in r²SCAN, and up to 1.1 and 1.7 too low (MgO), and seven faces' affinities 0.3 and 0.4 eV off on average, and up to 0.9 and 1.2; the surface energy is untested."}, "notes": ["The band edges are the crystal's own, and leave out the face's states in the gap.", "The cut isn't flat, but goes round some atoms.", "The cut breaks 5.7 Al–S (2.30 Å) bonds per nm², for the two new faces together.", "The slab is bare and stoichiometric. A learned potential (PET-OMat) chose its cut and starting positions, from which r²SCAN+rVV10 relaxed it, with its middle held. A reconstruction may have been missed.", "The remaining notes are on the crystal's structure and ground state.", "The gap in r²SCAN+rVV10 is typically 20 to 30% too narrow, by our tests."], "caution": "Some of these results are doubtful; see the notes after them.", "structure": {"cell": {"a": 6.825, "c": 10.322}, "sites": [["Al", "8b", 0, 0.2252, 0], ["Se", "4a", 0, 0, 0.6149], ["S", "8b", 0, 0.253, 0.219]], "relaxed_in": "r²SCAN+rVV10", "starting_structure": "a calculated one, made by putting other elements into a structure from the Materials Project or the Crystallography Open Database and relaxing it with the learned potential PET-OMat", "slab": {"atoms": 60, "thickness_A": 20.5, "surface_cell": {"a": 6.83, "b": 10.32, "gamma": 90.0}}}, "values": {"surface_energy_J_per_m2": 0.68, "ionisation_energy_eV": 6.23, "electron_affinity_eV": 2.94, "ionisation_energy_hse06_eV": 6.59, "electron_affinity_hse06_eV": 2.78, "gap_at_face_eV": 2.91, "filled_surface_states_above_valence_top_eV": 0.11, "empty_surface_states_below_conduction_bottom_eV": 0.27, "tensile_surface_stress_averaged_over_directions_N_per_m": 0.4, "outer_atoms_move_out_from_slab_middle_A": {"Al": -1.56}}, "ground_state": {"method": "r²SCAN+rVV10", "program": "dft", "energy_above_hull_meV_per_atom": 20, "magnetic_order": "none"}, "notes_on_the_results": {"notes": ["Relaxing forms new Al–S bonds of 2.37 Å in place of severed ones.", "It moves Al atoms by up to 2.2 Å, so the values are of a face that has rearranged, and may no longer end as it was cut."]}, "run_times": {"this_property": ["The learned potential PET-OMat, first guess at the structure, which DFT may not use (10 atoms): 10 s on 4 vCPUs (AMD EPYC).", "The learned potential PET-OMat, screening and relaxations of candidate slabs, 4 runs (at most 128 atoms): from 83 s (1 face) to 13 min (12 faces) on 16 vCPUs (AMD EPYC), summing to 20 min.", "r²SCAN+rVV10 relaxation in a fixed cell, 7 runs (cell with vacuum): from 21 s (30 atoms, 9 k-points, 5 steps) to 3.9 min (80 atoms, 24 k-points, 6 steps) on 16 vCPUs (AMD EPYC), summing to 9.2 min.", "r²SCAN+rVV10 single point, 11 runs: from 12 s (40 atoms, 4 k-points, cell with vacuum) to 3.7 min (80 atoms, 40 k-points, cell with vacuum) on 16 vCPUs (AMD EPYC), summing to 13 min.", "r²SCAN+rVV10 single point, 4 runs: from 13 s (10 atoms, 45 k-points) to 24 s (30 atoms, 4 k-points, cell with vacuum) on 4 vCPUs, summing to 69 s.", "r²SCAN+rVV10 single point with band energies, 3 runs (cell with vacuum): from 48 s (50 atoms, 9 k-points, bands at 20 k-points) to 3.9 min (80 atoms, 40 k-points, bands at 17 k-points) on 16 vCPUs (AMD EPYC), summing to 5.7 min.", "r²SCAN+rVV10 single point with band energies (10 atoms, 3×3×3 k-mesh, bands at 1 k-point): 6 s on 4 vCPUs (AMD EPYC).", "HSE06 single point with band energies (10 atoms, 3×3×3 k-mesh, bands at 2 k-points): 11 s on 16 vCPUs (AMD EPYC).", "HSE06 single point, 3 runs (cell with vacuum): from 27 s (30 atoms, 4 k-points) to 3.5 min (60 atoms, 6 k-points) on 16 vCPUs (AMD EPYC), summing to 4.8 min.", "Together these used 14 vCPU-hours.", "These runs were for 3 cuts of its faces together."]}}